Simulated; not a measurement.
{"formula": "Na2PtS2", "space_group": "Cmc2_1", "property": "Seebeck coefficient against doping and temperature", "of": {"carriers": "holes"}, "method": {"name": "Boltzmann equation at a constant relaxation time, on HSE06's bands with spin–orbit coupling, as our own script fitted them to its levels and r²SCAN's", "program": "The DFT code and BoltzTraP2 26.3.1", "known_error": "In our only tests with gaps over 1 eV in r²SCAN, on three oxides and TiCoSb, whose gaps reach 2.2 eV, it fell short of all 14 measured coefficients, typically by a third. Our checks add no k-points between the lines that a note describes, so a value can occasionally be off by several times what they show, above all where many bands cross near an edge, as in a supercell."}, "notes": ["Each mass is that of one parabolic band with as many holes and the same conductivity or Seebeck coefficient.", "The values without an axis are for grains of all orientations side by side.", "While one sign of carrier conducts, the coefficient depends on how the relaxation time changes with energy, and not on its length. The second set of values has scattering in proportion to the density of states, which in doped crystals missed measurements by more, nearly always falling short, and sometimes had the wrong sign.", "Doping only moves the Fermi level in the static crystal's bands, which is crude at 10²¹ per cm³. Phonon drag and polarons are left out, and whether the crystal can be so doped or so heated isn't calculated.", "The remaining notes are on the crystal's structure and ground state.", "The gap in r²SCAN is typically 20 to 30% too narrow, by our tests."], "caution": "Some of these results are doubtful; see the notes after them.", "structure": {"cell": {"a": 3.56, "b": 10.368, "c": 10.844}, "sites": [["Na", "4a", 0, 0.0676, 0], ["Na", "4a", 0, 0.3282, 0.2156], ["Pt", "4a", 0, 0.3647, 0.8772], ["S", "4a", 0, 0.0506, 0.2593], ["S", "4a", 0, 0.2198, 0.4955]], "relaxed_in": "r²SCAN", "starting_structure": "a calculated one from the Materials Project"}, "values": {"net_doping_per_cm3": [1e+18, 1e+19, 1e+20, 1e+21], "seebeck_coefficient_microvolt_per_K": {"300 K": [705, 507, 311, 131], "600 K": [782, 583, 386, 192], "900 K": [818, 619, 421, 224]}, "seebeck_coefficient_with_scattering_by_density_of_states_microvolt_per_K": {"300 K": [628, 431, 244, 95], "600 K": [743, 544, 348, 169], "900 K": [801, 603, 405, 216]}, "seebeck_coefficient_by_axis_microvolt_per_K": {"a": {"300 K": [713, 514, 317, 134], "600 K": [787, 588, 390, 196], "900 K": [823, 625, 427, 229]}, "b": {"300 K": [686, 488, 295, 130], "600 K": [777, 578, 381, 190], "900 K": [811, 613, 414, 217]}, "c": {"300 K": [680, 482, 289, 116], "600 K": [754, 556, 358, 162], "900 K": [783, 584, 386, 187]}}, "conductivity_over_relaxation_time_1e18_per_ohm_m_s": {"300 K": [0.019, 0.19, 1.9, 18], "600 K": [0.017, 0.17, 1.7, 16], "900 K": [0.016, 0.16, 1.6, 15]}, "conductivity_over_relaxation_time_by_axis_1e18_per_ohm_m_s": {"a": {"300 K": [0.044, 0.44, 4.4, 44], "600 K": [0.041, 0.41, 4.1, 40], "900 K": [0.038, 0.38, 3.8, 37]}, "b": {"300 K": [0.0052, 0.052, 0.51, 4.4], "600 K": [0.0043, 0.043, 0.42, 4.0], "900 K": [0.0038, 0.038, 0.37, 3.6]}, "c": {"300 K": [0.0093, 0.092, 0.9, 7.5], "600 K": [0.0067, 0.067, 0.67, 5.9], "900 K": [0.0053, 0.052, 0.52, 4.7]}}, "fermi_level_below_the_valence_band_top_eV": {"300 K": [-0.14, -0.08, -0.01, 0.07], "600 K": [-0.34, -0.22, -0.1, 0.04], "900 K": [-0.56, -0.38, -0.2, -0.01]}, "conductivity_mass_in_electron_masses": {"300 K": [1.4, 1.4, 1.4, 1.5], "600 K": [1.6, 1.6, 1.6, 1.7], "900 K": [1.8, 1.8, 1.8, 1.9]}, "seebeck_mass_in_electron_masses": {"300 K": [5.1, 5.2, 5.2, 5.0], "600 K": [4.7, 4.7, 4.6, 4.5], "900 K": [4.1, 4.1, 4.1, 3.9]}, "highest_power_factor_over_relaxation_time_1e10_W_per_m_K2_s": {"300 K": 32, "600 K": 61, "900 K": 75}, "doping_at_that_power_factor_per_cm3": {"300 K": 7e+20, "600 K": 1e+21, "900 K": 1e+21}, "seebeck_coefficient_at_that_power_factor_microvolt_per_K": {"300 K": 153, "600 K": 192, "900 K": 224}, "gap_of_these_bands_eV": 2.26}, "ground_state": {"method": "r²SCAN", "program": "dft", "energy_above_hull_meV_per_atom": 0, "magnetic_order": "none"}, "notes_on_the_results": {"notes": ["The bands are r²SCAN's, corrected by a fit to HSE06's own levels at 43 k-points. Near the edges the fit misses a point that is left out of it by about 3 meV, on average.", "The bands have a gap of 2.26 eV, against a gap of 1.41 eV in r²SCAN with spin–orbit coupling.", "Within 0.3 eV of their top, the valence bands have maxima at the zone-boundary point k = (0, 1, 0) (one valley), at the zone-boundary point k = (0.5, 0.5, 0) (2 valleys, 0.02 eV lower), at the zone-boundary point k = (0, 1, 0) (one valley, 0.06 eV lower) and at the zone-boundary point k = (0.5, 0.5, 0.5) (one valley, in one spin–orbit branch, 0.10 eV lower). Here k is in the reciprocal axes of the conventional cell. Valleys with a barrier of under 15 meV between them count as one. Where the coupling parts the spins, a valley that is named for a point may lie beside it. Where two bands cross, the interpolation can make the crossing look like a valley.", "The sums count the calculated bands' states within 1.2 eV of the band edges, with BoltzTraP2's limit on the Fermi function's argument (fd._FD_XMAX) set to 60. For the second set, our script finds the mean squared velocity at each energy in bins of 0.005 meV, on up to eight randomly shifted k-meshes.", "BoltzTraP2 interpolated the bands from 1,584 k-points that symmetry leaves distinct, and misses further points near the edges by about 1 meV. The crystal's lattice planes lie up to 10.8 Å apart, so each k-point near a band edge was put on a line of 16 across the zone, at right angles to those planes. As a check, the sums were repeated with lines of half as many, and with a Fourier series that is smoother from one line to the next, each time with other random shifts. That changes the given tables of Seebeck coefficients and conductivities by 4% or less, with a coefficient's size taken as at least 86 μV/K and at most 500.", "The highest power factor is sought among the dopings of 10¹⁷ to 10²¹ per cm³ that give the coefficient the carriers' own sign, and leave the Fermi level within 0.5 eV of the gap. At 600 and 900 K it is still rising at one of those limits."]}, "run_times": {"this_property": ["r²SCAN+SOC single point with band energies, 8 runs (10 atoms, 81 k-points): from 7 s (bands at 4 k-points) to 31 s (bands at 129 k-points) on 16 vCPUs, summing to 2.7 min.", "Gaussian-process model of a hybrid's correction to the bands, 3 runs: 3 s each on 4 vCPUs (AMD EPYC), summing to 9 s.", "HSE06+SOC single point with band energies, 2 runs (10 atoms, 24 k-points, light settings): 81 s (bands at 14 k-points) and 1.8 min (bands at 18 k-points) on 16 vCPUs (AMD EPYC).", "r²SCAN+SOC single point with band energies, 8 runs (10 atoms, 81 k-points): from 49 s (bands at 135 k-points) to 3.8 min (bands at 136 k-points) on 16 vCPUs (Intel Xeon), summing to 15 min.", "BoltzTraP2, band interpolation and Boltzmann transport, 3 runs (10 atoms, 14 bands): from 28 s (837 irreducible k-points) to 40 s (1,584 irreducible k-points) on 4 vCPUs (AMD EPYC), summing to 1.8 min.", "BoltzTraP2, band interpolation and search for valleys (10 atoms, 14 bands, 509 irreducible k-points): 4 s on 4 vCPUs (AMD EPYC).", "Together these used 5.7 vCPU-hours."]}}